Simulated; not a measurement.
{"formula": "Na4Y3VO8", "space_group": "C2/m", "property": "band gap", "method": {"name": "HSE06, without phonons or spin–orbit coupling", "program": "dft", "known_error": "In our tests on seven magnetic oxides of Ti or V, HSE06's gap was 0.9 to 2.2 eV wider than the measured one."}, "notes": ["Excitations within a partly filled d shell can absorb light far below this gap.", "The remaining notes are on the crystal's structure and ground state.", "r²SCAN+U can choose the wrong magnetic order, or give one to a crystal that really has none."], "values": {"band_gap_eV": 3.19, "gap_type": null, "least_direct_gap_eV": null, "sizes_of_the_largest_moments_within_atomic_spheres_μB": {"V": 1.61}}, "structure": {"cell": {"a": 11.496, "b": 6.605, "c": 6.666, "beta": 124.88}, "sites": [["Na", "2a", 0, 0, 0], ["Na", "2b", 0, 0.5, 0], ["Na", "4e", 0.25, 0.25, 0], ["Y", "2c", 0, 0, 0.5], ["Y", "4f", 0.25, 0.25, 0.5], ["V", "2d", 0, 0.5, 0.5], ["O", "4i", 0.2376, 0, 0.7153], ["O", "4i", 0.2638, 0, 0.2828], ["O", "8j", 0.0089, 0.2689, 0.2955]], "relaxed_in": "r²SCAN+U (U = 1 eV on V)", "starting_structure": "a calculated one from the Alexandria database"}, "ground_state": {"method": "r²SCAN+U", "program": "dft", "energy_above_hull_meV_per_atom": 59, "band_gap_eV": 1.67, "magnetic_order": "antiferromagnetic"}, "notes_on_the_results": {"notes": ["Whether the gap is direct is left open, since the calculated cell, of 32 atoms, is nearly 8 copies of a smaller one, whose bands it folds together."]}, "run_times": {"this_property": ["HSE06 single point with band energies (32 atoms, 24 k-points, bands at 5 k-points, spin-polarised): 4.0 min on 16 vCPUs (Intel Xeon)."]}}